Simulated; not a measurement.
{"formula": "Li2C6H4O8S2·2H2O", "space_group": "P-1", "property": "point defect", "of": {"defect": "Cl on O's site", "site": ["O", "2i", 0.11, 0.8623, 0.6471]}, "method": {"name": "HSE06 supercell at one k-point, with the atoms held where r²SCAN+rVV10 left them after a search in PBEsol, and corrected for its size", "program": "VASP 6.6.1, with our DFT code for the band gap and the permittivities, and pydefect 0.10.1 for the correction"}, "notes": ["Only the nearest neighbours are listed, so longer bonds may be left out.", "The remaining notes are on the crystal's structure and ground state.", "The gap in r²SCAN+rVV10 is typically 20 to 30% too narrow, by our tests."], "caution": "Some of these results are doubtful; see the notes after them.", "values": {"host_band_gap_eV": 4.18, "stable_charges": [1, 0, -1], "transition_levels": [{"charges": "+1/0", "above_valence_band_eV": 2.21, "below_conduction_band_eV": 1.97}, {"charges": "0/-1", "above_valence_band_eV": 2.85, "below_conduction_band_eV": 1.33}]}, "structure": {"cell": {"a": 4.686, "b": 7.057, "c": 8.341, "alpha": 92.62, "beta": 95.51, "gamma": 101.29}, "sites": [["Li", "2i", 0.1804, 0.3529, 0.4726], ["H", "2i", 0.0032, 0.0753, 0.2818], ["H", "2i", 0.2344, 0.9757, 0.6078], ["H", "2i", 0.3348, 0.8078, 0.9541], ["H", "2i", 0.3718, 0.7324, 0.6853], ["C", "2i", 0.4065, 0.6729, 0.9729], ["C", "2i", 0.4048, 0.5984, 0.1241], ["C", "2i", 0.5022, 0.5744, 0.8471], ["O", "2i", 0.11, 0.8623, 0.6471], ["O", "2i", 0.0796, 0.5903, 0.3586], ["O", "2i", 0.1892, 0.8893, 0.2162], ["O", "2i", 0.4387, 0.2068, 0.5987], ["O", "2i", 0.5074, 0.641, 0.6972], ["S", "2i", 0.298, 0.7291, 0.2853]], "relaxed_in": "r²SCAN+rVV10", "starting_structure": "a measured one from the Crystallography Open Database"}, "ground_state": {"method": "r²SCAN+rVV10", "program": "our DFT code", "energy_above_hull_meV_per_atom": 126, "magnetic_order": "none"}, "notes_on_the_results": {"notes": ["Charges from +1 to −1 were calculated, in a supercell of 112 atoms whose images lie 10.6 Å apart. There, at one mean-value k-point, away from Γ, VASP relaxed 14 defect structures with PBEsol, and then, with r²SCAN+rVV10, the best at each charge that the defect held. A relaxation stops, often at its first step in the second functional, once it is predicted to gain under 4 meV more in the first or 8 meV in the second, and that gain is counted. One that runs out of steps may have up to 50 meV left. The size correction (after Kumagai and Oba) uses a static permittivity of 4.0 to 4.9 by axis. Of three sites it is on the one that is lowest at a charge of +1, by 0.56 and 0.80 eV in PBEsol. Its other charges were started only there, and on another site its levels may differ. Of the five sites that O has, only three were calculated.", "VASP then ran HSE06 on three of the defect's structures and on the perfect cell, with the atoms held. Those are the states that were stable in r²SCAN or might become so, and the hybrid hasn't tested any other charge. The valence-band top is the perfect cell's highest level, moved by r²SCAN's step from its k-point to the true top, and the gap of 4.2 eV is HSE06's by our DFT code.", "As the Fermi level rises through the gap, the defect's charge goes from +1 to 0, then −1. (+1/0) lies 2.21 eV above the valence-band top and 1.97 eV below the conduction-band bottom. (0/−1) lies 2.85 eV above the valence-band top and 1.33 eV below the conduction-band bottom.", "Counting from the valence-band top, the study from r²SCAN+rVV10's energies, in the same gap, has (+1/0) at 2.08 eV; (0/−1) at 2.87 eV.", "At a charge of +1, it has 3 H at 1.74 to 2.00 Å, where O had 3 H at 0.98 to 1.68 Å, and 2 H atoms have moved 0.7 to 1.0 Å away from the defect's site. At a charge of 0, with one unpaired electron and 67% of the atoms' spin on three C, it has 2 H at 1.62 to 1.85 Å, where O had 3 H at 0.98 to 1.68 Å (of which 1 H is now 3.45 Å away), and lies 0.3 Å off the site, and one H atom has moved 3.2 Å away from the defect's site. At a charge of −1, it has 2 H at 1.81 Å, where O had 3 H at 0.98 to 1.68 Å (of which 1 H is now 3.36 Å away), and lies 0.4 Å off the site, and one H atom has moved 3.1 Å away from the defect's site.", "HSE06 often makes so wide a gap too narrow, by a few tenths of an eV or, in the widest, by over 2 eV, so levels may lie further from one edge or both than is given, and one just inside the true gap may be missed."], "on_the_method": {"known_error": "Twenty donors' levels were 0.13 eV from measured ones on average, but the eight deeper than 0.1 eV were 0.3 off and the worst 1.2."}}, "run_times": {"this_property": ["Our DFT code, r²SCAN single point, 2 runs (28 atoms): 6 s (40 k-points) and 15 s (160 k-points) on 16 vCPUs (AMD EPYC).", "Our DFT code, r²SCAN single point with band energies, 2 runs (28 atoms, 40 k-points): 10 s (bands at 23 k-points) and 15 s (bands at 141 k-points) on 16 vCPUs (AMD EPYC).", "Our DFT code, HSE06 single point with band energies (28 atoms, 24 k-points, bands at 2 k-points): 47 s on 16 vCPUs (AMD EPYC).", "Our DFT code, r²SCAN single point with band energies (28 atoms, 72 k-points, bands at 4 k-points): 14 s on 16 vCPUs (Intel Xeon).", "Our DFT code, r²SCAN DFPT Γ-point phonons, permittivity and Born charges with their ground state (28 atoms, 40 k-points, further k-points of its own for the field's response): 99 s on 16 vCPUs (Intel Xeon).", "pydefect, finite-size charge corrections, 17 runs: 2 to 3 s each on 4 vCPUs, summing to 37 s.", "Its runs, timed or not, include those on the perfect crystal, and the semilocal search for the defect's structures."]}}